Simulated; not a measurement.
{"formula": "Ba4YCo3O12", "space_group": "Cm", "property": "electric field gradients and quadrupole couplings", "method": {"name": "r²SCAN+U (U = 2.3 eV on Co)", "program": "dft", "known_error": "In our tests on 74 crystals, none a known magnet or with a U, 83 quadrupole couplings lay typically 10% from the measured ones, but small ones can be far off, and in four salts with nearly degenerate d orbitals Fe's Mössbauer splittings were mostly 1.6 to 3 times too large."}, "notes": ["The gradients are for atoms at rest. Vzz is the tensor's principal value of largest size. A coupling is the size of eQVzz/h, for the isotope's tabulated quadrupole moment Q (Stone, IAEA, INDC(NDS)-0833, 2021). A site's number counts its element's sites in the structure's order.", "The gradients are those of the magnetic state, whose order, uneven filling of the orbitals or slight distortion can give a site a gradient or an asymmetry that the structure's symmetry forbids. Where it makes a site's atoms differ, the largest is given. An NQR line leaves out the hyperfine field of that order, which would split it.", "The remaining notes are on the crystal's structure and ground state.", "In our tests on oxides, the gap in r²SCAN with a U missed measured ones by 0.5 eV on average, and was about as often too wide as too narrow.", "r²SCAN+U can choose the wrong magnetic order, or give one to a crystal that really has none.", "With a U, an order of the d orbitals can distort a crystal far more than it really does."], "caution": "Some of these results are doubtful; see the notes after them.", "values": {"sites": {"Ba1": {"Vzz_1e21_V_per_m2": 8.9, "asymmetry": 0.04, "isotope": "137Ba", "quadrupole_coupling_size_MHz": 50.8, "highest_NQR_line_MHz": 25.4}, "Ba2": {"Vzz_1e21_V_per_m2": 5.45, "asymmetry": 0.22, "isotope": "137Ba", "quadrupole_coupling_size_MHz": 31.1, "highest_NQR_line_MHz": 15.7}, "Ba3": {"Vzz_1e21_V_per_m2": 8.52, "asymmetry": 0.19, "isotope": "137Ba", "quadrupole_coupling_size_MHz": 48.6, "highest_NQR_line_MHz": 24.5}, "Ba4": {"Vzz_1e21_V_per_m2": 4.44, "asymmetry": 0.89, "isotope": "137Ba", "quadrupole_coupling_size_MHz": 25.3, "highest_NQR_line_MHz": 14.2}, "Y": {"Vzz_1e21_V_per_m2": 0.87, "asymmetry": 0.06}, "Co1": {"Vzz_1e21_V_per_m2": 14.0, "asymmetry": 0.29, "Vzz_axis": "at 56° to its shortest bond (to O)", "isotope": "59Co", "quadrupole_coupling_size_MHz": 142, "highest_NQR_line_MHz": 30.1}, "Co2": {"Vzz_1e21_V_per_m2": -13.9, "asymmetry": 0.32, "Vzz_axis": "at 72° to its shortest bond (to O)", "isotope": "59Co", "quadrupole_coupling_size_MHz": 141, "highest_NQR_line_MHz": 30.0}, "Co3": {"Vzz_1e21_V_per_m2": 12.7, "asymmetry": 0.84, "Vzz_axis": "at 33° to its shortest bond (to O)", "isotope": "59Co", "quadrupole_coupling_size_MHz": 129, "highest_NQR_line_MHz": 25.6}, "O1": {"Vzz_1e21_V_per_m2": 8.5, "asymmetry": 0.33, "isotope": "17O", "quadrupole_coupling_size_MHz": 5.26, "highest_NQR_line_MHz": 1.55}, "O2": {"Vzz_1e21_V_per_m2": 8.57, "asymmetry": 0.25, "isotope": "17O", "quadrupole_coupling_size_MHz": 5.3, "highest_NQR_line_MHz": 1.57}, "O3": {"Vzz_1e21_V_per_m2": -10.1, "asymmetry": 0.42, "isotope": "17O", "quadrupole_coupling_size_MHz": 6.23, "highest_NQR_line_MHz": 1.81}, "O4": {"Vzz_1e21_V_per_m2": -11.3, "asymmetry": 0.24, "isotope": "17O", "quadrupole_coupling_size_MHz": 7.0, "highest_NQR_line_MHz": 2.08}, "O5": {"Vzz_1e21_V_per_m2": -9.44, "asymmetry": 0.33, "isotope": "17O", "quadrupole_coupling_size_MHz": 5.85, "highest_NQR_line_MHz": 1.72}, "O6": {"Vzz_1e21_V_per_m2": 9.07, "asymmetry": 0.26, "isotope": "17O", "quadrupole_coupling_size_MHz": 5.62, "highest_NQR_line_MHz": 1.66}, "O7": {"Vzz_1e21_V_per_m2": 11.0, "asymmetry": 0.29, "isotope": "17O", "quadrupole_coupling_size_MHz": 6.78, "highest_NQR_line_MHz": 2.0}, "O8": {"Vzz_1e21_V_per_m2": -10.5, "asymmetry": 0.2, "isotope": "17O", "quadrupole_coupling_size_MHz": 6.49, "highest_NQR_line_MHz": 1.93}}}, "structure": {"cell": {"a": 9.969, "b": 5.758, "c": 10.035, "beta": 109.79}, "sites": [["Ba", "2a", 0, 0, 0], ["Ba", "2a", 0.1554, 0, 0.4587], ["Ba", "2a", 0.4137, 0, 0.2347], ["Ba", "2a", 0.5704, 0, 0.7125], ["Y", "2a", 0.2857, 0, 0.8535], ["Co", "2a", 0.6985, 0, 0.0882], ["Co", "2a", 0.7864, 0, 0.349], ["Co", "2a", 0.8696, 0, 0.6114], ["O", "2a", 0.054, 0, 0.7123], ["O", "2a", 0.5067, 0, 0.9852], ["O", "2a", 0.6845, 0, 0.4791], ["O", "2a", 0.8906, 0, 0.2228], ["O", "4b", 0.1727, 0.2833, 0.2257], ["O", "4b", 0.2375, 0.2678, 0.9823], ["O", "4b", 0.3258, 0.2677, 0.7125], ["O", "4b", 0.3982, 0.2831, 0.4755]], "relaxed_in": "r²SCAN+U (U = 2.3 eV on Co)", "starting_structure": "a guess, made by putting other elements into another crystal's structure, and relaxing or resizing it with learned potentials"}, "ground_state": {"method": "r²SCAN+U", "program": "dft", "energy_above_hull_meV_per_atom": 19, "magnetic_order": "ferromagnetic"}, "notes_on_the_results": {"notes": ["By Löwdin's projections, Co1's d orbitals hold 7.07 electrons, and dxy + dx²−y² − (dxz + dyz)/2 − dz² is +0.47, with z along the axis of Vzz; Co2's d orbitals hold 7.12 electrons, and dxy + dx²−y² − (dxz + dyz)/2 − dz² is −0.48, with z along the axis of Vzz; Co3's d orbitals hold 6.97 electrons, and dxy + dx²−y² − (dxz + dyz)/2 − dz² is +0.43, with z along the axis of Vzz. These counts move charge from anions to cations, so they compare only between sites with like neighbours, and to about 0.03 electron. A positive imbalance makes Vzz more positive, but uneven p orbitals, which aren't counted, often outweigh it.", "Where the asymmetry is near 1, Vzz's sign and axis say little.", "The remaining notes are on the crystal's structure and ground state.", "The crystal's relaxation began in space group C2/m with 20 atoms in the primitive cell, and didn't keep that symmetry.", "The electrons with a U may settle in several states, and this is the lowest that a search found in this cell."]}, "run_times": {"this_property": ["r²SCAN+U single point with electric field gradients (40 atoms, 216 k-points, spin-polarised): 23 min on 16 vCPUs (AMD EPYC).", "r²SCAN+U single point (40 atoms, 216 k-points, spin-polarised): 13 min on 32 vCPUs (AMD EPYC).", "Together these used 13 vCPU-hours."]}}